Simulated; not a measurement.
{"step": "CH3CHCH2N(CH3)CH3* → CH3N(CH3)CH2CHCH2* + H*", "face": "NiSi(111)", "about": "Part of a network of reactions for the thermal atomic layer deposition of NiSi on itself. The slab was cut from the crystal at rev-vdW-DF2's lattice (a = 5.156, b = 3.364, c = 5.600 Å), and is 8.2 Å thick, with its lowest 57% of atoms held and Ni and Si outermost. In rev-vdW-DF2 it had the lowest surface energy, by only 1 to 3%, of 39 endings of 9 low-index faces that aren't polar, each in its smallest cell, at chemical potentials midway between those of the film's equilibria with its two neighbouring solids. In rev-vdW-DF2's tests of this slab with Cl, CO and an adatom, a finer k-mesh than the energies' moved an energy of adsorption by up to 0.01 eV (0.8%), a wider cell (where the site was the same) by 0.009 eV (0.7%), and more held layers by 0.03 eV (2.3%), where the percentages are of those energies' mean size.", "method": "Plane-wave PAW DFT in our DFT code. rev-vdW-DF2 made the structures and vibrations, from starts that learned potentials proposed, and r²SCAN+rVV10, optB88-vdW and RPBE are single points on those structures. optB88-vdW is close kin to rev-vdW-DF2, so their agreement shows little, and RPBE has no dispersion, so it binds large fragments too weakly. A star marks what is adsorbed. Each fragment is alone in its cell on a clean face, where a film that grows is crowded and rough. Energies are electronic, with no zero-point energy unless they say so. The slab is Ni42Si48, with its lowest 51 atoms held, in a cell of 1.16 nm² by 25 Å, with a dipole correction. Its k-mesh is 2×2 shifted for structures and 3×3 shifted for energies, which are extrapolated from a Gaussian smearing of 0.2 eV. Each energy had a search for lower electronic states. rev-vdW-DF2's also tested for a magnet, and the other methods have spin only where it found one. Wavenumbers are with the slab held still, so by the reduced mass the stretch of a bond to one of its atoms is too low, by up to about half where that atom is much the lighter. Reactants and products are each at their lowest found, and apart, from runs that aren't among those timed here. Atoms count as bonded within 1.22 times the sum of their covalent radii plus 0.1 Å, and hollows of different stacking aren't told apart.", "search": "The learned potential PET-MAD began 18 scans and 40 guesses with the bonds half made, and refined the lowest, which it also tried at 24 other places. Another learned potential climbed from 32 copies of the lowest tops. DFT tried 4 of the lowest paths, and a lower one may exist. Moves between sites and conformers are taken to be faster than the step. One calculator jumped between all these structures, which is the likely cause of any warning on its trajectory's energy.", "known_errors": ["Against 15 barriers of small molecules on Ru, Rh, Ir and NiAl, derived from measurements (three are those of functionals that match molecular beams, one of them RPBE), the mean absolute error was 0.41 eV (46% of the mean size) in rev-vdW-DF2, 0.50 (55%) in r²SCAN+rVV10, 0.35 (39%) in optB88-vdW and 0.16 (18%) in RPBE. On average rev-vdW-DF2 put the 7 from the gas 0.56 eV (77%) too low, the 5 splittings on the surface 0.29 eV (31%) too low and the 3 recombinations 0.28 eV (22%) too high. In rev-vdW-DF2, 29 differences between them of over 0.2 eV (0.87 on average) were 58% off, and 86% had the right sign. So rev-vdW-DF2 missed our pass mark (0.2 eV and 25%, with differences under 50% off and 85% right in sign). RPBE met it. Trends between faces are barely tested. No measured case had a halogen, a precursor or a large ligand, or was on Mo or a silicide.", "A random 162 steps were searched again on PET-MAD alone, about three times as hard and from another seed. In rev-vdW-DF2 its top was over 0.1 eV lower (about 14% of a typical barrier) in 24, and that much higher in 11. Only 10 of the lower ones were converged saddles that lead to the products, and those were at most 0.5 eV lower.", "As a test of the program alone, VASP made r²SCAN+rVV10 single points on the same structures for 1099 steps of smaller fragments without spin. Its barriers differed from our DFT code's by a mean 0.004 eV (0.6% of their mean size), and by at most 0.03."], "outcome": "The top is a saddle that was converged on DFT's forces, with a negative curvature along its mode. DFT relaxations from its two sides gave the structures before and after it. Those could stop at 0.05 eV/Å, so either may be a shelf and no true minimum.", "top_above_the_reactants_eV": {"rev-vdW-DF2": 1.69, "r²SCAN+rVV10": 1.73, "optB88-vdW": 1.72, "RPBE": 1.8, "range": "0.11 eV, 6% of their mean size (0.04 eV without RPBE)"}, "reaction_energy_eV": {"rev-vdW-DF2": -0.13, "r²SCAN+rVV10": -0.27, "optB88-vdW": -0.11, "RPBE": 0.04, "range": "0.31 eV, 225% of their mean size (0.16 eV without RPBE)", "signs": "differ, but only by RPBE's"}, "rates": {"about": "By transition-state theory, at kT/h over the highest in free energy of the top and the two sides, with no tunnelling, diffusion or count of equivalent paths. Where two fragments meet, a constant is per site, and is to be multiplied by both coverages. The adsorbate's atoms vibrate harmonically on a rigid slab, with imaginary modes and those under 50 cm⁻¹ raised to that, which understates the entropy of what is loosely bound.", "°C": [200, 300, 400], "forward": {"rev-vdW-DF2_zero_point_change_to_the_top_eV": -0.2, "rev-vdW-DF2_prefactor_over_the_top_at_300_°C_per_s": "5.4e+12", "log10_rate_constant_per_s": {"rev-vdW-DF2": [-3.2, -0.3, 1.7], "r²SCAN+rVV10": [-3.6, -0.7, 1.4], "optB88-vdW": [-3.5, -0.6, 1.5], "RPBE": [-4.3, -1.3, 0.9], "range": [1.1, 1.0, 0.8], "range_without_RPBE": [0.4, 0.4, 0.3]}}, "backward": {"rev-vdW-DF2_zero_point_change_to_the_top_eV": -0.11, "rev-vdW-DF2_prefactor_over_the_top_at_300_°C_per_s": "4.1e+13", "log10_rate_constant_per_s": {"rev-vdW-DF2": [-4.8, -1.5, 0.8], "r²SCAN+rVV10": [-6.6, -3.0, -0.4], "optB88-vdW": [-4.9, -1.6, 0.8], "RPBE": [-4.0, -0.9, 1.4], "range": [2.6, 2.1, 1.8], "range_without_RPBE": [1.8, 1.5, 1.2]}}}, "in_rev-vdW-DF2": {"apart": {"CH3CHCH2N(CH3)CH3*": "C to 1 Si; N to 1 Ni", "CH3N(CH3)CH2CHCH2*": "C to 1 Si (×2); N to 1 Si", "H*": "H to 1 Si"}, "along_the_path": {"before": {"eV_against_the_top_on_the_structures_mesh": -1.6, "parting_C1–H4_Å": 1.1, "bonded": "C to 1 Si; N to 1 Si"}, "top": {"eV_against_the_top_on_the_structures_mesh": 0.0, "parting_C1–H4_Å": 1.93, "bonded": "H to 1 Si; C to 1 Si; N to 1 Si"}, "after": {"eV_against_the_top_on_the_structures_mesh": -0.68, "parting_C1–H4_Å": 3.46, "bonded": "H to 1 Si; N to 1 Si"}}, "at_the_top": {"bonds_to_the_slab_Å": {"H4–Si(s)": [1.59], "C5–Si(s)": [2.1], "N10–Si(s)": [2.06]}, "own_bonds_Å": {"C1–C5": 1.43, "C5–C7": 1.54, "C7–N10": 1.52, "N10–C11": 1.49, "N10–C15": 1.5}, "bader_charge_e": -0.88, "bader_charges_e": {"C1": -0.07, "C5": -0.38, "C7": 0.26, "N10": -1.09, "C11": 0.27, "C15": 0.26}, "work_function_eV": {"clean": 4.92, "with_it": 3.51}, "largest_move_of_a_slab_atom_Å": 0.39, "wavenumbers_cm-1": "600i 88 96 122 172 200 225 243 264 298 313 360 375 417 472 487 495 725 776 793 870 892 930 951 986 1063 1077 1134 1155 1170 1200 1267 1297 1351 1386 1399 1417 1421 1425 1426 1439 1450 1566 2885 2924 2928 2931 2946 3011 3014 3030 3037 3046 3146", "structure_Å": "C1 0.00 0.00 2.51; H2 0.72 -0.47 3.17; H3 -1.04 -0.33 2.58; H4 0.18 -1.64 1.51; C5 0.30 1.23 1.84; H6 -0.59 1.86 1.73; C7 1.52 1.98 2.41; H8 1.43 2.02 3.51; H9 2.44 1.42 2.16; N10 1.77 3.42 1.99; C11 0.66 4.30 2.44; H12 0.90 5.34 2.16; H13 -0.28 4.02 1.94; H14 0.55 4.22 3.53; C15 3.01 3.85 2.71; H16 3.85 3.21 2.39; H17 3.24 4.89 2.44; H18 2.86 3.75 3.79; Si(s) 0.47 -2.30 0.09; Si(s) 0.68 0.87 -0.20; Si(s) 2.18 3.71 -0.01"}}, "run_times": ["a search for a fragment's poses with the learned potential PET-MAD (108 atoms): 604 s on 16 vCPUs (AMD EPYC).", "a search for a step's saddles with the learned potential PET-MAD (108 atoms): 1,756 s on 16 vCPUs (Intel Xeon).", "rev-vdW-DF2 search for a saddle and its ends in our DFT code, with the learned potential PET-MAD choosing the steps, 2 runs (108 atoms): 463 to 922 s each on 16 vCPUs (AMD EPYC).", "rev-vdW-DF2 relaxation of a slab in our DFT code (90 atoms): 40 s on 16 vCPUs (AMD EPYC).", "rev-vdW-DF2 single point on a slab in our DFT code, with a search for lower electronic states, 3 runs (90 to 108 atoms): 27 to 400 s each on 16 vCPUs (AMD EPYC, Intel Xeon).", "r²SCAN+rVV10 single point on a slab in our DFT code, with a search for lower electronic states, 2 runs (90 to 108 atoms): 126 to 186 s each on 16 vCPUs (AMD EPYC).", "optB88-vdW single point on a slab in our DFT code, with a search for lower electronic states, 2 runs (90 to 108 atoms): 44 to 52 s each on 16 vCPUs (AMD EPYC).", "RPBE single point on a slab in our DFT code, with a search for lower electronic states, 2 runs (90 to 108 atoms): 29 to 60 s each on 16 vCPUs (AMD EPYC, Intel Xeon).", "searches for saddles and their ends with a learned potential, and not DFT (108 atoms): 17 s on one shared H100.", "rev-vdW-DF2 force constants of an adsorbate by finite differences in our DFT code, 3 runs (108 atoms): 633 to 2,187 s each on 16 vCPUs (AMD EPYC, Intel Xeon)."]}